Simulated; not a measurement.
{"series": "Guests put into the same voids of amorphous W₅₀Si₂₀N₃₀, in which only the guest changes", "guest": "Na", "host": "amorphous W₅₀Si₂₀N₃₀", "what": "One extra Na atom, put in turn into each cell's roomiest void and the roomiest that lies 4.5 Å or more from that, and the lowest way that was found out of the place in which it comes to rest. That can be the site of a host atom, which it has pushed away. These are single hops, often uphill or with neighbours moving too, and not a path across the film.", "method": "Plane-wave PAW DFT in our DFT code, in neutral cells at the host's own lattice, with a Gaussian smearing of 0.1 eV and no vibrational terms. r²SCAN relaxed the atoms to about 0.025 eV/Å, and ran climbing-image elastic bands to 0.06, at the one k-point (¼, ¼, ¼) and without the program's default test that a top has only one unstable direction. Its energies are single points with a search for lower electronic states, on a shifted 2×2×2 mesh, with a smooth cutoff centred on 510 eV, and are extrapolated to no smearing. PBEsol and RPBE have the same structures, scaled to the host's volume in that functional, with no relaxation or search of their own, so a very low barrier can come out negative. They start from r²SCAN's state, or for a foreign guest from V to Ni afresh, with a moment on it.", "search": "The learned potential PET-MAD-S 1.6 let the guest fall, up to six times, to any lower state that it found within 2 Å or behind a barrier under 0.3 eV. It then pulled it in up to 16 directions until it rested in a well 2 Å or more away, and relaxed up to six of those paths. r²SCAN ran up to four of the lowest. From r²SCAN's start, another learned potential then made bands to up to 32 points around the guest, and r²SCAN ran up to three of the lowest. Where r²SCAN met a lower start, both searches proposed again from there, for up to six rounds in all. r²SCAN's lowest band from the last start that moves the guest 1.8 Å or more is given, with any that ends in a well preferred.", "definitions": "The solution energy is the cell's with the guest, less the host's and that of an atom of the guest's element. Where the host relaxed to a lower state once the guest was taken out, that state is the reference (host_settled_by_eV). The barrier is the path's top over its start, and the top over the element is the sum of those two. Any settling of the glass along the path counts in its top and end. An element's reference is its crystal, relaxed in each functional: body-centred cubic Na. A rate is (kT/h) exp(−barrier/kT), with that prefactor assumed, for a guest that is already at the start. It ignores the hop back, and so is no rate of diffusion. Neighbours lie within 0.45 Å of the sum of the two covalent radii. Charges and volumes are Bader's, and are null where the program warned of unstable basins at or beside the guest, and for Be, whose charges proved erratic. Moments are Hirshfeld's, and in a host that is otherwise no magnet a small one on the cell alone may be an artefact. atoms_near lists those within 3.6 Å of the guest, by their x, y and z from it in Å. band is at the one k-point, and gives each image's distance of the guest from its start in Å, and its energy in eV. Of the other bands, an unfinished one was usually stopped as too high, so its top is no saddle, and one to no well ends under 0.05 eV below its top. band's_warnings are the program's own codes. estimated_change_at_a_relaxed_volume_eV comes from the pressures and the bulk modulus, and isn't included in any value.", "lab_check": "This missed its check. It rests on three loose measurements of Cu's activation energy, with a mark of 25% on average. The last probably includes the energy of solution, and our mean top over the element is 58% under it. We found no value that we could use for amorphous Ta–N, Ta–Si–N, Ti–Si–N, W–N or a carbide. In 32 scored cases in metallic glasses the same barrier was on average 53% off, and too low in all. So these single hops' barriers and rates shouldn't be taken for those of long-range diffusion. No solution energy was checked.", "known_errors": "Sites differ, so in nitrides and carbides a case's mean solution energy has a standard error of about 0.24 eV (34% of its typical size), and its mean barrier one of 0.23 eV (18%). In other hosts those are 0.16 eV (26%) and 0.18 eV (16%). A missed path leaves a barrier too high, and a missed site leaves a solution energy too high and usually its barrier too low. A settling of the glass that no run exposed counts as binding, and leaves a solution energy too low. The later rounds of the search lowered the first round's top by over 0.1 eV in 161 of 791 voids. In 5% of hops the motion across the top is chiefly the host's, so the barrier of the guest's own step may differ. In 15 cases, a search twice as hard from another seed moved 90 solution energies by a mean of 0.24 eV (31% of their mean size): 22 down and 14 up by over 0.1 eV, and at worst by 2.0. It moved 88 barriers by a mean of 0.29 eV (22% of their mean size): 22 down and 24 up by over 0.1 eV, and at worst by 2.5. It moved those 15 cases' mean barriers by a mean of 0.16 eV (12% of their mean size). Going from the one k-point to the mesh moved 1309 barriers of voids and vacancies by a mean of 0.05 eV (5% of their mean size), and a 3×3×3 mesh then moved 16 voids' barriers by a mean of 0.02 eV (1% of their mean size). VASP's r²SCAN, on the same structures, differed from 23 barriers by a mean of 0.005 eV (0.5% of their mean size). The test of a top's order left 13 voids' barriers unchanged, 12 of them in metallic glasses. Three more, in trial cells of nitrides, gave no comparison, as the repeat found a lower start. No larger cell was tried.", "note": "These cells have only 0.4 to 0.9 N beside each Si, against 2.2 to 3.2 in our W–Si–N glasses with more N. So fast a quench may leave too few Si–N bonds, and the effect on these values is untested.", "the_host": {"cells": "3 periodic cells with no surface, chosen from four or five for a low energy and no strong Bragg peak, though so small a cell can be partly ordered or demixed. Learned potentials quenched them from the melt (NEP89, under 1 GPa, at about 8 and 30 K/ps; PET-MAD-S 1.6 at about 200 K/ps), with springs to keep hot anions from pairing. The learned PET-MAD-S 1.6 annealed each briefly and kept whichever of 340 or more local disturbances, swaps of unlike atoms among them, lowered it, and r²SCAN relaxed it to about zero stress. Such a glass can still settle further, and a deposited film can be more porous, less pure or crystalline.", "atoms_in_a_cell": {"N": 33, "Si": 22, "W": 55}, "in_r²SCAN_without_spin": {"density_g_cm3": 13.04, "one_cell's_rough_bulk_modulus_GPa": 250, "states_at_the_Fermi_level_per_eV_and_atom": 0.35, "mean_Bader_charges_e": {"N": -1.6, "Si": 0.22, "W": 0.87}}}, "over_the_voids": {"solution_energy_eV": {"count": 6, "mean": {"r²SCAN": 0.42, "PBEsol": 0.54, "RPBE": 0.74}, "r²SCAN's_range": [-0.36], "r²SCAN's_standard_error": 0.31, "methods'_agreement_beyond_0.05_eV": {"on_each_member's_sign": {"agree": 4, "disagree": 1, "too_close_to_tell": 1}, "on_each_pair's_order": {"agree": 13, "disagree": 1, "too_close_to_tell": 1}}}, "barrier_eV": {"count": 6, "mean": {"r²SCAN": 2.06, "PBEsol": 2.01, "RPBE": 1.92}, "r²SCAN's_range": [3.27], "r²SCAN's_standard_error": 0.46, "methods'_agreement_beyond_0.05_eV": {"on_each_member's_sign": {"agree": 6, "disagree": 0}, "on_each_pair's_order": {"agree": 14, "disagree": 1}}}, "top_over_the_element_eV": {"count": 6, "mean": {"r²SCAN": 2.48, "PBEsol": 2.55, "RPBE": 2.66}, "r²SCAN's_range": [0.63], "r²SCAN's_standard_error": 0.46, "methods'_agreement_beyond_0.05_eV": {"on_each_member's_sign": {"agree": 6, "disagree": 0}, "on_each_pair's_order": {"agree": 14, "disagree": 1}}}}, "voids": [{"cell": 1, "barrier_eV": {"PBEsol": 2.7, "RPBE": 2.57}, "end_over_start_eV": {"PBEsol": 2.55, "RPBE": 2.41}, "log10_of_the_hop's_rate_per_s": {"100 °C": {"r²SCAN": -23.7, "PBEsol": -23.6, "RPBE": -21.9, "spread": 1.8}, "400 °C": {"r²SCAN": -7.1, "PBEsol": -7.1, "RPBE": -6.1, "spread": 1.0}}, "in_r²SCAN": {"start's_distance_from_the_void_Å": 0.6, "at_the_start": {"neighbours": {"N": {"count": 2, "shortest_Å": 2.3, "mean_Å": 2.31}, "Si": {"count": 3, "shortest_Å": 2.62, "mean_Å": 2.69}, "W": {"count": 10, "shortest_Å": 2.88, "mean_Å": 3.19}}, "charge_e": 0.79, "volume_Å³": 6.7, "moment_μB": 0.0}, "host_atoms_displaced_over_1_Å_at_the_start": {"Si": 1}, "rise_in_the_cell's_pressure_on_insertion_GPa": 1.95, "estimated_change_at_a_relaxed_volume_eV": {"solution_energy": -0.06, "barrier": -0.07}, "at_the_top": {"neighbours": {"N": {"count": 2, "shortest_Å": 2.24, "mean_Å": 2.28}, "Si": {"count": 2, "shortest_Å": 2.8, "mean_Å": 2.86}, "W": {"count": 10, "shortest_Å": 2.72, "mean_Å": 3.22}}, "charge_e": 0.79, "volume_Å³": 7.1, "moment_μB": 0.0}, "moving_most_across_the_top": "W, 5.0 Å from the guest", "at_the_end": {"neighbours": {"N": {"count": 2, "shortest_Å": 2.27, "mean_Å": 2.3}, "Si": {"count": 2, "shortest_Å": 2.75, "mean_Å": 2.78}, "W": {"count": 10, "shortest_Å": 2.75, "mean_Å": 3.2}}, "charge_e": 0.79, "volume_Å³": 6.9, "moment_μB": 0.0}, "jump_Å": 2.28, "neighbours_left_behind": 7, "other_atoms_that_moved_over_1_Å": ["W 1.8", "Si 1.1"], "band": [[0.0, 0.0], [0.1, 0.31], [0.3, 1.22], [0.6, 1.46], [1.0, 2.12], [1.5, 2.39], [1.9, 2.51], [2.1, 2.63], [2.3, 2.52]], "other_bands'_tops_eV": ["3.06 (unfinished)", "4.25 (unfinished)", "4.44 (unfinished)"], "moved_with_spin": false, "rise_in_the_cell's_pressure_from_start_to_top_GPa": 0.89}}, {"cell": 1, "barrier_eV": {"r²SCAN": 2.98, "PBEsol": 2.48, "RPBE": 2.49}, "end_over_start_eV": {"r²SCAN": 2.67, "PBEsol": 1.97, "RPBE": 2.02}, "log10_of_the_hop's_rate_per_s": {"100 °C": {"r²SCAN": -27.4, "PBEsol": -20.6, "RPBE": -20.7, "spread": 6.8}, "400 °C": {"r²SCAN": -9.2, "PBEsol": -5.4, "RPBE": -5.5, "spread": 3.8}}, "in_r²SCAN": {"start's_distance_from_the_void_Å": 0.5, "at_the_start": {"neighbours": {"N": {"count": 4, "shortest_Å": 2.23, "mean_Å": 2.41}, "Si": {"count": 3, "shortest_Å": 2.68, "mean_Å": 2.85}, "W": {"count": 6, "shortest_Å": 2.67, "mean_Å": 3.11}}, "charge_e": 0.81, "volume_Å³": 7.0, "moment_μB": 0.0}, "host_atoms_displaced_over_1_Å_at_the_start": {"Si": 1}, "rise_in_the_cell's_pressure_on_insertion_GPa": 2.2, "estimated_change_at_a_relaxed_volume_eV": {"solution_energy": -0.08, "barrier": -0.07}, "at_the_top": {"neighbours": {"N": {"count": 4, "shortest_Å": 2.23, "mean_Å": 2.3}, "Si": {"count": 3, "shortest_Å": 2.67, "mean_Å": 2.85}, "W": {"count": 6, "shortest_Å": 2.58, "mean_Å": 3.15}}, "charge_e": 0.8, "volume_Å³": 6.7, "moment_μB": 0.0}, "moving_most_across_the_top": "Si, 2.7 Å from the guest", "at_the_end": {"neighbours": {"N": {"count": 2, "shortest_Å": 2.25, "mean_Å": 2.26}, "Si": {"count": 1, "shortest_Å": 2.49, "mean_Å": 2.49}, "W": {"count": 8, "shortest_Å": 2.52, "mean_Å": 3.11}}, "charge_e": 0.79, "volume_Å³": 6.9, "moment_μB": 0.0}, "jump_Å": 2.14, "neighbours_left_behind": 7, "other_atoms_that_moved_over_1_Å": ["Si 1.7", "Si 1.5", "N 1.1", "N 1.0"], "band": [[0.0, 0.0], [0.1, 0.32], [0.1, 0.83], [0.4, 2.18], [0.7, 2.9], [0.9, 2.5], [2.1, 2.43]], "band's_warnings": ["neb_end_point"], "other_bands'_tops_eV": ["3.07 (unfinished)", "4.44 (unfinished)"], "moved_with_spin": false, "rise_in_the_cell's_pressure_from_start_to_top_GPa": 0.85}}, {"cell": 2, "solution_energy_eV": {"r²SCAN": 0.52, "PBEsol": 0.64, "RPBE": 0.85}, "barrier_eV": {"r²SCAN": 1.86, "PBEsol": 1.9, "RPBE": 1.7}, "top_over_the_element_eV": {"r²SCAN": 2.38, "PBEsol": 2.54, "RPBE": 2.54}, "end_over_start_eV": {"r²SCAN": 1.69, "PBEsol": 1.64, "RPBE": 1.55}, "log10_of_the_hop's_rate_per_s": {"100 °C": {"r²SCAN": -12.2, "PBEsol": -12.8, "RPBE": -10.0, "spread": 2.8}, "400 °C": {"r²SCAN": -0.8, "PBEsol": -1.1, "RPBE": 0.5, "spread": 1.6}}, "in_r²SCAN": {"start's_distance_from_the_void_Å": 1.6, "at_the_start": {"neighbours": {"N": {"count": 2, "shortest_Å": 2.43, "mean_Å": 2.54}, "Si": {"count": 3, "shortest_Å": 2.72, "mean_Å": 2.74}, "W": {"count": 9, "shortest_Å": 2.76, "mean_Å": 3.25}}, "charge_e": 0.78, "volume_Å³": 7.2, "moment_μB": 0.0, "atoms_near": "N 2.18 1.07 -0.08; N 0.78 -2.53 0.01; Si -2.03 1.43 1.10; Si 0.35 -0.10 2.70; W -1.28 -2.43 0.28; Si 0.12 2.24 -1.61; W 1.84 0.51 -2.07; W 1.68 1.80 1.68; N -0.92 -2.23 -1.81; W 1.16 -1.97 -1.97; W -2.43 1.94 -1.28; W 0.71 -2.66 2.13; N 0.71 -0.51 -3.47; W -2.69 -1.43 -1.90"}, "host_atoms_displaced_over_1_Å_at_the_start": {}, "rise_in_the_cell's_pressure_on_insertion_GPa": 1.44, "estimated_change_at_a_relaxed_volume_eV": {"solution_energy": -0.04, "barrier": -0.13}, "at_the_top": {"neighbours": {"Si": {"count": 3, "shortest_Å": 2.53, "mean_Å": 2.77}, "W": {"count": 7, "shortest_Å": 2.74, "mean_Å": 3.06}}, "charge_e": 0.76, "volume_Å³": 7.7, "moment_μB": 0.0}, "moving_most_across_the_top": "the guest", "at_the_end": {"neighbours": {"N": {"count": 1, "shortest_Å": 2.39, "mean_Å": 2.39}, "Si": {"count": 4, "shortest_Å": 2.59, "mean_Å": 2.71}, "W": {"count": 9, "shortest_Å": 2.71, "mean_Å": 3.12}}, "charge_e": 0.75, "volume_Å³": 6.7, "moment_μB": 0.0}, "jump_Å": 2.61, "neighbours_left_behind": 8, "other_atoms_that_moved_over_1_Å": ["Si 1.8", "Si 1.5"], "band": [[0.0, 0.0], [0.0, 0.09], [0.0, 0.29], [0.0, 0.95], [0.1, 1.13], [0.4, 1.19], [1.0, 1.53], [1.7, 1.73], [2.2, 1.63], [2.6, 1.54]], "other_bands'_tops_eV": ["1.73", "1.84 (to no well)", "3.20 (unfinished)", "3.48 (unfinished)"], "moved_with_spin": false, "rise_in_the_cell's_pressure_from_start_to_top_GPa": 1.6}}, {"cell": 2, "doubts": ["Some of these results are doubtful; see the notes after them."], "solution_energy_eV": {"r²SCAN": -0.36, "PBEsol": -0.26}, "barrier_eV": {"r²SCAN": 0.99, "PBEsol": 1.1, "RPBE": 1.03}, "top_over_the_element_eV": {"r²SCAN": 0.63, "PBEsol": 0.83, "RPBE": 1.12}, "end_over_start_eV": {"r²SCAN": 0.58, "PBEsol": 0.68, "RPBE": 0.65}, "log10_of_the_hop's_rate_per_s": {"100 °C": {"r²SCAN": -0.5, "PBEsol": -1.9, "RPBE": -1.0, "spread": 1.4}, "400 °C": {"r²SCAN": 5.7, "PBEsol": 4.9, "RPBE": 5.5, "spread": 0.8}}, "host_settled_by_eV": {"r²SCAN": 0.92}, "in_r²SCAN": {"start's_distance_from_the_void_Å": 1.0, "at_the_start": {"neighbours": {"N": {"count": 4, "shortest_Å": 2.2, "mean_Å": 2.29}, "Si": {"count": 1, "shortest_Å": 2.77, "mean_Å": 2.77}, "W": {"count": 10, "shortest_Å": 2.71, "mean_Å": 3.19}}, "charge_e": 0.81, "volume_Å³": 6.7, "moment_μB": 0.0, "atoms_near": "N -0.48 0.81 1.99; N 0.58 -1.59 1.42; N -1.84 1.02 -0.81; N -1.48 -1.93 -0.47; W -0.57 0.72 -2.55; Si 2.74 -0.38 -0.15; W 1.25 -0.08 2.58; W -2.14 1.74 1.23; N 0.66 2.91 0.52; W -0.70 -1.86 -2.33; W -0.09 -3.13 0.38; W -3.06 -0.66 -0.76; W 2.30 1.03 -2.12; W 2.60 2.03 0.51; N 0.88 -3.06 -1.40"}, "host_atoms_displaced_over_1_Å_at_the_start": {"N": 1, "Si": 4, "W": 4}, "rise_in_the_cell's_pressure_on_insertion_GPa": 0.99, "estimated_change_at_a_relaxed_volume_eV": {"solution_energy": -0.02, "barrier": -0.03}, "at_the_top": {"neighbours": {"N": {"count": 4, "shortest_Å": 2.04, "mean_Å": 2.13}, "W": {"count": 8, "shortest_Å": 2.67, "mean_Å": 3.06}}, "charge_e": 0.82, "volume_Å³": 6.4, "moment_μB": 0.0}, "moving_most_across_the_top": "the guest", "at_the_end": {"neighbours": {"N": {"count": 6, "shortest_Å": 2.15, "mean_Å": 2.31}, "Si": {"count": 1, "shortest_Å": 3.09, "mean_Å": 3.09}, "W": {"count": 8, "shortest_Å": 2.68, "mean_Å": 2.97}}, "charge_e": 0.82, "volume_Å³": 6.1, "moment_μB": 0.0}, "jump_Å": 2.17, "neighbours_left_behind": 7, "other_atoms_that_moved_over_1_Å": [], "band": [[0.0, 0.0], [0.3, 0.16], [0.8, 0.71], [0.9, 0.8], [1.3, 0.99], [1.9, 0.66], [2.2, 0.59]], "other_bands'_tops_eV": ["0.99", "2.31", "3.37 (unfinished)"], "moved_with_spin": false, "rise_in_the_cell's_pressure_from_start_to_top_GPa": 0.58}, "notes_on_the_results": {"doubts": ["The host settled by 0.9 eV around this guest, so its cell is no longer quite the one that other guests met."]}}, {"cell": 3, "solution_energy_eV": {"r²SCAN": -0.32, "PBEsol": -0.03, "RPBE": -0.19}, "barrier_eV": {"r²SCAN": 3.27, "PBEsol": 3.2, "RPBE": 3.12}, "top_over_the_element_eV": {"r²SCAN": 2.95, "PBEsol": 3.17, "RPBE": 2.93}, "end_over_start_eV": {"r²SCAN": 3.15, "PBEsol": 3.03, "RPBE": 2.96}, "log10_of_the_hop's_rate_per_s": {"100 °C": {"r²SCAN": -31.3, "PBEsol": -30.4, "RPBE": -29.2, "spread": 2.1}, "400 °C": {"r²SCAN": -11.4, "PBEsol": -10.8, "RPBE": -10.2, "spread": 1.2}}, "in_r²SCAN": {"start's_distance_from_the_void_Å": 1.3, "at_the_start": {"neighbours": {"N": {"count": 4, "shortest_Å": 2.33, "mean_Å": 2.4}, "Si": {"count": 2, "shortest_Å": 3.17, "mean_Å": 3.17}, "W": {"count": 10, "shortest_Å": 2.88, "mean_Å": 3.28}}, "charge_e": 0.83, "volume_Å³": 7.3, "moment_μB": 0.0}, "host_atoms_displaced_over_1_Å_at_the_start": {"N": 5, "Si": 2, "W": 3}, "rise_in_the_cell's_pressure_on_insertion_GPa": 4.21, "estimated_change_at_a_relaxed_volume_eV": {"solution_energy": -0.35, "barrier": -0.2}, "at_the_top": {"neighbours": {"N": {"count": 1, "shortest_Å": 2.03, "mean_Å": 2.03}, "Si": {"count": 3, "shortest_Å": 2.38, "mean_Å": 2.71}, "W": {"count": 6, "shortest_Å": 2.62, "mean_Å": 2.96}}, "charge_e": 0.76, "volume_Å³": 6.8, "moment_μB": 0.0}, "moving_most_across_the_top": "the guest", "at_the_end": {"neighbours": {"N": {"count": 1, "shortest_Å": 2.1, "mean_Å": 2.1}, "Si": {"count": 3, "shortest_Å": 2.45, "mean_Å": 2.59}, "W": {"count": 8, "shortest_Å": 2.65, "mean_Å": 3.03}}, "charge_e": 0.74, "volume_Å³": 6.4, "moment_μB": 0.0}, "jump_Å": 3.47, "neighbours_left_behind": 12, "other_atoms_that_moved_over_1_Å": [], "band": [[0.0, 0.0], [0.1, 0.06], [0.4, 0.27], [0.8, 0.65], [1.3, 1.45], [1.8, 2.39], [2.3, 3.05], [2.8, 3.24], [3.1, 3.19], [3.3, 3.14], [3.5, 3.07]], "other_bands'_tops_eV": ["3.24", "4.70 (unfinished)"], "moved_with_spin": false, "rise_in_the_cell's_pressure_from_start_to_top_GPa": 1.11}}, {"cell": 3, "took_the_site_of_a_host_atom": "Si", "barrier_eV": {"PBEsol": 0.68, "RPBE": 0.62}, "end_over_start_eV": {"PBEsol": 0.56, "RPBE": 0.53}, "log10_of_the_hop's_rate_per_s": {"100 °C": {"r²SCAN": 5.5, "PBEsol": 3.7, "RPBE": 4.5, "spread": 1.8}, "400 °C": {"r²SCAN": 9.0, "PBEsol": 8.0, "RPBE": 8.5, "spread": 1.0}}, "in_r²SCAN": {"start's_distance_from_the_void_Å": 3.2, "at_the_start": {"neighbours": {"N": {"count": 2, "shortest_Å": 2.23, "mean_Å": 2.3}, "Si": {"count": 2, "shortest_Å": 2.74, "mean_Å": 2.76}, "W": {"count": 10, "shortest_Å": 2.84, "mean_Å": 3.07}}, "charge_e": 0.78, "volume_Å³": 6.8, "moment_μB": 0.0}, "host_atoms_displaced_over_1_Å_at_the_start": {"N": 4, "Si": 1, "W": 3}, "rise_in_the_cell's_pressure_on_insertion_GPa": 3.31, "estimated_change_at_a_relaxed_volume_eV": {"solution_energy": -0.22, "barrier": -0.02}, "at_the_top": {"neighbours": {"N": {"count": 2, "shortest_Å": 2.17, "mean_Å": 2.17}, "Si": {"count": 1, "shortest_Å": 3.03, "mean_Å": 3.03}, "W": {"count": 8, "shortest_Å": 2.56, "mean_Å": 3.02}}, "charge_e": 0.77, "volume_Å³": 6.8, "moment_μB": 0.0}, "moving_most_across_the_top": "the guest", "at_the_end": {"neighbours": {"N": {"count": 3, "shortest_Å": 2.23, "mean_Å": 2.43}, "Si": {"count": 1, "shortest_Å": 3.14, "mean_Å": 3.14}, "W": {"count": 8, "shortest_Å": 2.55, "mean_Å": 2.96}}, "charge_e": 0.77, "volume_Å³": 6.8, "moment_μB": 0.0}, "jump_Å": 2.11, "neighbours_left_behind": 7, "other_atoms_that_moved_over_1_Å": [], "band": [[0.0, 0.0], [0.1, 0.06], [0.4, 0.17], [0.9, 0.36], [1.5, 0.49], [1.9, 0.44], [2.1, 0.39]], "other_bands'_tops_eV": ["3.54", "4.28 (unfinished)"], "moved_with_spin": false, "rise_in_the_cell's_pressure_from_start_to_top_GPa": 0.19}}], "run_times": ["a search for paths on the learned potential PET-MAD-S 1.6 (111 atoms): 7,254 s on 16 vCPUs (AMD EPYC).", "r²SCAN relaxations and elastic bands in our DFT code, for a guest in a void, 14 runs (111 atoms): 23 to 120 s each on one H100.", "searches for saddles and their ends with a learned potential, and not DFT, 6 runs (111 atoms): 8 to 70 s each on one shared H100.", "searches for lower electronic states, and single points in r²SCAN, PBEsol and RPBE, in our DFT code, 7 runs (110 to 111 atoms): 38 to 104 s each on one H100.", "a search for paths on the learned potential PET-MAD-S 1.6, 2 runs (111 atoms): 1,398 to 2,558 s each on 4 vCPUs (AMD EPYC, Intel Xeon).", "r²SCAN relaxation of an element's crystal in our DFT code (1 atoms): 8 s on 8 vCPUs (AMD EPYC).", "PBEsol relaxation of an element's crystal in our DFT code (1 atoms): 6 s on 8 vCPUs (AMD EPYC).", "RPBE relaxation of an element's crystal in our DFT code (1 atoms): 7 s on 8 vCPUs (AMD EPYC).", "searches for lower electronic states, and single points in r²SCAN, PBEsol and RPBE, in our DFT code, 3 runs (110 atoms): 29 to 40 s each on one H200."]}